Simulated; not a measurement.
{"formula": "Ag6MnBr12", "space_group": "R-3", "property": "Bader charges", "method": {"name": "r²SCAN+U+rVV10 (U = 1.7 eV on Mn), with Bader's analysis of the density", "program": "our DFT code", "known_error": "In our tests on over 100 crystals, our DFT code's and VASP's mean charges of an element differed by 0.01 e in the median, and by about 0.3 e at most, in perchlorates, where our DFT code's match a calculation with all the electrons."}, "notes": ["Sites are numbered by element in the order of the structure's list, and are given only where an element's atoms differ by 0.05 e or more.", "A Bader charge is not an oxidation state: in a salt it's usually smaller, and in an alloy it also counts how the atoms share the space.", "Our own script averages the atoms' charges, and gives any maximum of the density on a bond between two like atoms of a non-metal or metalloid to those atoms.", "Electrons between the atoms, as in an electride, count as an atom's unless the density has a maximum there.", "The remaining notes are on the crystal's structure and ground state.", "r²SCAN+U+rVV10 can choose the wrong magnetic order, or give one to a crystal that really has none."], "caution": "The crystal's structure or ground state is in some doubt; see the notes after the results.", "structure": {"cell": {"a": 11.695, "c": 12.838}, "sites": [["Ag", "18f", 0.0293, 0.266, 0.6681], ["Mn", "3a", 0, 0, 0], ["Br", "18f", 0.0106, 0.1885, 0.3749], ["Br", "18f", -0.0031, 0.1822, 0.882]], "relaxed_in": "r²SCAN+U+rVV10 (U = 1.7 eV on Mn)", "starting_structure": "a calculated one from the Alexandria database"}, "values": {"mean_charges_e": {"Ag": 0.62, "Mn": 1.38, "Br": -0.43}, "charges_of_unlike_sites_e": {"Br1": -0.35, "Br2": -0.5}, "mean_basin_volumes_Å3": {"Ag": 19.6, "Mn": 11.5, "Br": 31.5}}, "ground_state": {"method": "r²SCAN+U+rVV10", "program": "our DFT code", "energy_above_hull_meV_per_atom": 46, "magnetic_order": "ferromagnetic"}, "notes_on_the_results": {"notes": ["The remaining notes are on the crystal's structure and ground state.", "The crystal's relaxation moved far from the starting structure.", "The crystal's strongest bonds, judged by their lengths, formed layers before its relaxation, and now form a three-dimensional network.", "The crystal comes out as a metal with its U, which suits insulators: a U favours moments, and an order of charges or orbitals that would open a gap can be missed."]}, "run_times": {"this_property": ["Our DFT code, r²SCAN+U+rVV10 single point with Bader charges (19 atoms, 256 k-points, spin-polarised): 1.9 min on 16 vCPUs (Intel Xeon)."]}}